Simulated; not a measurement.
{"formula": "Mg8Ir2Bi", "space_group": "Cm", "property": "electric field gradients and quadrupole couplings", "method": {"name": "r²SCAN", "program": "dft", "known_error": "These runs use's own PAW data, which differ from the ground state's."}, "notes": ["Spin–orbit coupling is left out, which can move the gradients at and beside Ir and Bi. In our tests it moved some heavy elements' by next to nothing, and Bi's in Bi₂Se₃ by over half."], "caution": "Some of these results are doubtful; see the notes after them.", "values": {"sites": {"Mg1": {"Vzz_1e21_V_per_m2": -2.34, "asymmetry": 0.57, "isotope": "25Mg", "quadrupole_coupling_size_MHz": 11.3, "highest_NQR_line_MHz": 3.2}, "Mg2": {"Vzz_1e21_V_per_m2": -1.03, "asymmetry": 0.97, "isotope": "25Mg", "quadrupole_coupling_size_MHz": 4.94, "highest_NQR_line_MHz": 1.31}, "Mg3": {"Vzz_1e21_V_per_m2": -1.79, "asymmetry": 0.24, "isotope": "25Mg", "quadrupole_coupling_size_MHz": 8.59, "highest_NQR_line_MHz": 2.55}, "Mg4": {"Vzz_1e21_V_per_m2": 2.63, "asymmetry": 0.16, "isotope": "25Mg", "quadrupole_coupling_size_MHz": 12.6, "highest_NQR_line_MHz": 3.77}, "Mg5": {"Vzz_1e21_V_per_m2": 1.1, "asymmetry": 0.18, "isotope": "25Mg", "quadrupole_coupling_size_MHz": 5.29, "highest_NQR_line_MHz": 1.58}, "Ir": {"Vzz_1e21_V_per_m2": 5.92, "asymmetry": 0.9, "isotope": "191Ir", "quadrupole_coupling_size_MHz": 117, "highest_NQR_line_MHz": 65.9}, "Bi": {"Vzz_1e21_V_per_m2": 9.9, "asymmetry": 0.14, "Vzz_axis": "along c", "isotope": "209Bi", "quadrupole_coupling_size_MHz": 101, "highest_NQR_line_MHz": 16.8}}}, "structure": {"cell": {"a": 8.054, "b": 14.192, "c": 4.568, "beta": 123.46}, "sites": [["Mg", "2a", 0, 0, 0], ["Mg", "2a", 0.2637, 0, 0.7198], ["Mg", "4b", 0.0843, 0.3708, 0.6167], ["Mg", "4b", 0.381, 0.2081, 0.9224], ["Mg", "4b", 0.4484, 0.3301, 0.4886], ["Ir", "4b", 0.189, 0.1658, 0.2359], ["Bi", "2a", 0.6887, 0, 0.2188]], "relaxed_in": "r²SCAN", "starting_structure": "a calculated one from the Alexandria database"}, "ground_state": {"method": "r²SCAN", "program": "dft", "energy_above_hull_meV_per_atom": 106, "magnetic_order": "none"}, "notes_on_the_results": {"notes": ["The gradients are for atoms at rest. Vzz is the tensor's principal value of largest size. A coupling is the size of eQVzz/h, for the isotope's tabulated quadrupole moment Q (Stone, IAEA, INDC(NDS)-0833, 2021, and for Bi arXiv:2503.19488). A site's number counts its element's sites in the structure's order.", "At Bi, a coarser mesh of k-points changes the gradient by 11%.", "By Löwdin's projections in the DFT code, Bi's p orbital along the axis of Vzz holds 1.61 electrons, and the two across it 1.63 each on average. These counts move charge from anions to cations, so they compare only between sites with like neighbours, and to about 0.03 electron. In our tests an imbalance of under 0.2 electron followed the gradient poorly.", "The gradient at Ir is less sure than the known error says.", "At Mg1, Mg2, Mg3, Mg4, Mg5 and Ir, a coarser mesh of k-points may change the gradient by up to a quarter, or by 0.04 × 10²¹ V/m² where it is small.", "Where the asymmetry is near 1, Vzz's sign and axis say little."]}, "run_times": {"this_property": ["r²SCAN single point with electric field gradients (11 atoms, 960 k-points): 4.2 min on 4 vCPUs (Intel Xeon).", "r²SCAN single point with electric field gradients on a coarser k-mesh as a check (11 atoms, 432 k-points): 1.8 min on 4 vCPUs (Intel Xeon).", "r²SCAN single point (11 atoms, 432 k-points): 43 s on 16 vCPUs (Intel Xeon).", "Together these used 35 vCPU-minutes."]}}